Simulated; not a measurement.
{"series": "Core levels after adsorption of compounds of Ge on bare Cu(111)", "what_changes": "the ligands", "about": "These values are gathered from the members' own records, and the series may have further members that aren't given here. A pair of members is compared in the methods that have both. The methods disagree on it if two put it in opposite orders, each by more than any stated margin, and it's otherwise too close to tell if one is within that margin. Signs are counted likewise. A percentage is null where the mean size is within the margin. Agreement between methods doesn't show that they're right.", "quantities": [{"quantity": "Ge 3d5/2 binding energy from the Fermi level, in eV", "methods_and_checks": ["Plane-wave PAW DFT in VASP 6.6.1, as the difference of total energies with and without a core hole, corrected on a surface for the hole's periodic images. Each functional takes the same structure, which r²SCAN+rVV10 in our DFT code relaxed, mostly from a learned potential's proposal. Each element's binding energies are tied to one measured line, so the functionals' agreement on their size shows little, and it's their changes between members that test them. The runs have a frozen core, and on our test molecules r²SCAN's 2p shifts of Al, Si, P and S were on average 6 to 7% larger than all-electron PySCF's, by up to 0.6 eV, and some metals' were off by as large a share or more. A small shift whose initial- and final-state parts nearly cancel can be off by a larger one. A member with unlike atoms of an element gives the sort that its note names. Unless the quantity names an element, that atom can be of another element from one member to the next, as the one that binds comes first. Outside metals each face has its own zero, its vacuum level, so a change of binding energy between faces includes that of their potentials, and spectra wouldn't show it as it stands. Members can differ in their site and coverage, and their own records have the known errors."], "members": [{"member": "GeF4", "note": "3d5/2 of Ge in GeF4, bonded to 4 F, and to Cu of the surface; its sort is unchecked against measurements", "r²SCAN": 30.04, "RPBE": 30.09, "PBEsol": 29.98}, {"member": "Ge(OMe)4", "note": "3d5/2 of Ge in Ge(OMe)4, bonded to 4 O, and to Cu of the surface; its sort is unchecked against measurements", "r²SCAN": 29.69, "RPBE": 29.79, "PBEsol": 29.7}, {"member": "Ge(NMe2)4", "note": "3d5/2 of Ge in Ge(NMe2)4, bonded to 4 N; its own record has a doubt; its sort is unchecked against measurements. With a hole in every cell the work function is under 2 eV, so the species probably draws too many electrons.", "r²SCAN": 31.78, "RPBE": 31.79, "PBEsol": 31.61}], "agreement": {"margin": 0.1, "all methods": {"on_each_member's_sign": {"agree": 3, "disagree": 0}, "on_each_pair's_order": {"agree": 3, "disagree": 0}}, "RPBE against r²SCAN": {"on_each_member's_sign": {"agree": 3, "disagree": 0}, "on_each_pair's_order": {"agree": 3, "disagree": 0}, "mean_difference": 0.0533, "mean_absolute_difference_as_percent_of_the_mean_size": 0.2, "mean_absolute_difference_in_changes_between_members_as_percent_of_their_mean_size": 4.3}, "PBEsol against r²SCAN": {"on_each_member's_sign": {"agree": 3, "disagree": 0}, "on_each_pair's_order": {"agree": 3, "disagree": 0}, "mean_difference": -0.0733, "mean_absolute_difference_as_percent_of_the_mean_size": 0.3, "mean_absolute_difference_in_changes_between_members_as_percent_of_their_mean_size": 8.6}}}, {"quantity": "shift of the named atom's line from the free molecule's, in eV", "methods_and_checks": ["Plane-wave PAW DFT in VASP 6.6.1, as the difference of total energies with and without a core hole, corrected on a surface for the hole's periodic images. Each functional takes the same structure, which r²SCAN+rVV10 in our DFT code relaxed, mostly from a learned potential's proposal. Each element's binding energies are tied to one measured line, so the functionals' agreement on their size shows little, and it's their changes between members that test them. The runs have a frozen core, and on our test molecules r²SCAN's 2p shifts of Al, Si, P and S were on average 6 to 7% larger than all-electron PySCF's, by up to 0.6 eV, and some metals' were off by as large a share or more. A small shift whose initial- and final-state parts nearly cancel can be off by a larger one. A member with unlike atoms of an element gives the sort that its note names. Unless the quantity names an element, that atom can be of another element from one member to the next, as the one that binds comes first. Outside metals each face has its own zero, its vacuum level, so a change of binding energy between faces includes that of their potentials, and spectra wouldn't show it as it stands. Members can differ in their site and coverage, and their own records have the known errors."], "members": [{"member": "GeF4", "note": "3d5/2 of Ge in GeF4, bonded to 4 F, and to Cu of the surface; counted from free GeF4's Ge bonded to 4 F; its sort is unchecked against measurements", "r²SCAN": -6.17, "RPBE": -6.11, "PBEsol": -5.99}, {"member": "Ge(OMe)4", "note": "3d5/2 of Ge in Ge(OMe)4, bonded to 4 O, and to Cu of the surface; counted from free Ge(OMe)4's Ge bonded to 4 O; its sort is unchecked against measurements", "r²SCAN": -2.83, "RPBE": -2.87, "PBEsol": -2.69}, {"member": "Ge(NMe2)4", "note": "3d5/2 of Ge in Ge(NMe2)4, bonded to 4 N; counted from free Ge(NMe2)4's Ge bonded to 4 N; its own record has a doubt; its sort is unchecked against measurements. With a hole in every cell the work function is under 2 eV, so the species probably draws too many electrons.", "r²SCAN": 0.79, "RPBE": 0.57, "PBEsol": 0.7}], "agreement": {"margin": 0.1, "all methods": {"on_each_member's_sign": {"agree": 3, "disagree": 0}, "on_each_pair's_order": {"agree": 3, "disagree": 0}}, "RPBE against r²SCAN": {"on_each_member's_sign": {"agree": 3, "disagree": 0}, "on_each_pair's_order": {"agree": 3, "disagree": 0}, "mean_difference": -0.0667, "mean_absolute_difference_as_percent_of_the_mean_size": 3.3, "mean_absolute_difference_in_changes_between_members_as_percent_of_their_mean_size": 4.0}, "PBEsol against r²SCAN": {"on_each_member's_sign": {"agree": 3, "disagree": 0}, "on_each_pair's_order": {"agree": 3, "disagree": 0}, "mean_difference": 0.0767, "mean_absolute_difference_as_percent_of_the_mean_size": 4.2, "mean_absolute_difference_in_changes_between_members_as_percent_of_their_mean_size": 3.9}}}, {"quantity": "shift from the substrate's own line, of a surface atom that the species has changed, in eV", "methods_and_checks": ["Plane-wave PAW DFT in VASP 6.6.1, as the difference of total energies with and without a core hole, corrected on a surface for the hole's periodic images. Each functional takes the same structure, which r²SCAN+rVV10 in our DFT code relaxed, mostly from a learned potential's proposal. Each element's binding energies are tied to one measured line, so the functionals' agreement on their size shows little, and it's their changes between members that test them. The runs have a frozen core, and on our test molecules r²SCAN's 2p shifts of Al, Si, P and S were on average 6 to 7% larger than all-electron PySCF's, by up to 0.6 eV, and some metals' were off by as large a share or more. A small shift whose initial- and final-state parts nearly cancel can be off by a larger one. A member with unlike atoms of an element gives the sort that its note names. Unless the quantity names an element, that atom can be of another element from one member to the next, as the one that binds comes first. Outside metals each face has its own zero, its vacuum level, so a change of binding energy between faces includes that of their potentials, and spectra wouldn't show it as it stands. Members can differ in their site and coverage, and their own records have the known errors."], "members": [{"member": "GeF4", "note": "2p3/2 of surface Cu bonded to 9 Cu, and to F of the species; its sort is unchecked against measurements", "r²SCAN": -0.48, "RPBE": -0.49, "PBEsol": -0.48}, {"member": "Ge(OMe)4", "note": "2p3/2 of surface Cu bonded to 9 Cu, and to O of the species; its sort is unchecked against measurements", "r²SCAN": -0.43, "RPBE": -0.42, "PBEsol": -0.41}, {"member": "Ge(NMe2)4", "note": "2p3/2 of surface Cu bonded to 9 Cu, and to N of the species; its sort is unchecked against measurements", "r²SCAN": -0.38, "RPBE": -0.39, "PBEsol": -0.4}], "agreement": {"margin": 0.1, "all methods": {"on_each_member's_sign": {"agree": 3, "disagree": 0}, "on_each_pair's_order": {"agree": 0, "disagree": 0, "too_close_to_tell": 3}}, "RPBE against r²SCAN": {"on_each_member's_sign": {"agree": 3, "disagree": 0}, "on_each_pair's_order": {"agree": 0, "disagree": 0, "too_close_to_tell": 3}, "mean_difference": -0.00333, "mean_absolute_difference_as_percent_of_the_mean_size": 2.3, "mean_absolute_difference_in_changes_between_members_as_percent_of_their_mean_size": null}, "PBEsol against r²SCAN": {"on_each_member's_sign": {"agree": 3, "disagree": 0}, "on_each_pair's_order": {"agree": 0, "disagree": 0, "too_close_to_tell": 3}, "mean_difference": 0.0, "mean_absolute_difference_as_percent_of_the_mean_size": 3.1, "mean_absolute_difference_in_changes_between_members_as_percent_of_their_mean_size": null}}}, {"quantity": "C 1s binding energy from the Fermi level, in eV", "methods_and_checks": ["Plane-wave PAW DFT in VASP 6.6.1, as the difference of total energies with and without a core hole, corrected on a surface for the hole's periodic images. Each functional takes the same structure, which r²SCAN+rVV10 in our DFT code relaxed, mostly from a learned potential's proposal. Each element's binding energies are tied to one measured line, so the functionals' agreement on their size shows little, and it's their changes between members that test them. The runs have a frozen core, and on our test molecules r²SCAN's 2p shifts of Al, Si, P and S were on average 6 to 7% larger than all-electron PySCF's, by up to 0.6 eV, and some metals' were off by as large a share or more. A small shift whose initial- and final-state parts nearly cancel can be off by a larger one. A member with unlike atoms of an element gives the sort that its note names. Unless the quantity names an element, that atom can be of another element from one member to the next, as the one that binds comes first. Outside metals each face has its own zero, its vacuum level, so a change of binding energy between faces includes that of their potentials, and spectra wouldn't show it as it stands. Members can differ in their site and coverage, and their own records have the known errors."], "members": [{"member": "Ge(OMe)4", "note": "1s of C in Ge(OMe)4, bonded to 3 H and O; its own record has a doubt; its sort is unchecked against measurements. With a hole in every cell the work function is under 2 eV, so the species probably draws too many electrons.", "r²SCAN": 286.11, "RPBE": 286.2, "PBEsol": 286.07}, {"member": "Ge(NMe2)4", "note": "1s of C in Ge(NMe2)4, bonded to 3 H and N; its own record has a doubt; its sort is unchecked against measurements. With a hole in every cell the work function is under 2 eV, so the species probably draws too many electrons.", "r²SCAN": 285.82, "RPBE": 285.79, "PBEsol": 285.68}], "agreement": {"margin": 0.1, "all methods": {"on_each_member's_sign": {"agree": 2, "disagree": 0}, "on_each_pair's_order": {"agree": 1, "disagree": 0}}, "RPBE against r²SCAN": {"on_each_member's_sign": {"agree": 2, "disagree": 0}, "on_each_pair's_order": {"agree": 1, "disagree": 0}, "mean_difference": 0.03, "mean_absolute_difference_as_percent_of_the_mean_size": 0.0, "mean_absolute_difference_in_changes_between_members_as_percent_of_their_mean_size": 41.4}, "PBEsol against r²SCAN": {"on_each_member's_sign": {"agree": 2, "disagree": 0}, "on_each_pair's_order": {"agree": 1, "disagree": 0}, "mean_difference": -0.09, "mean_absolute_difference_as_percent_of_the_mean_size": 0.0, "mean_absolute_difference_in_changes_between_members_as_percent_of_their_mean_size": 34.5}}}]}